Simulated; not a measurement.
{"title": "The residual resistivity of amorphous Ti45Si30O25", "composition, at.%": {"Ti": 45.0, "Si": 30.0, "O": 25.0}, "series": ["The residual resistivity of amorphous Ti–Si–O with Ti:Si about 3:2", "The residual resistivity of amorphous Ti–Si–O with about 25 at.% O"], "method": "The Kubo–Greenwood formula, summed by our own script on the levels and velocities of plane-wave PAW DFT in VASP 6.6.1, in r²SCAN, PBEsol and LDA, all on structures that PBEsol relaxed at 520 eV on 2×2×2 k-points. Each method has one self-consistent run on each cell, on 8 other inequivalent k-points, at 400 eV, with a Gaussian smearing of 0.1 eV and the PBE PAW datasets O, Si and Ti_pv. The runs have no spin, and no moments were tried. A periodic cell conducts perfectly by itself, so each one's conductivity, as a mean over directions, was summed with an added scattering rate η of 0.1 to 0.5 eV (a Lorentzian's half width), and fitted to 1/(ρ + aη) + cη. The result is the cells' mean ρ, and the extrapolation is our own. The atoms are at rest, so it leaves out phonons, as well as grain boundaries, surfaces, spin–orbit coupling and localisation beyond the cell.", "structures found by": "Three glasses of 140 atoms in a cube were quenched on the learned potential PET-MAD-XS, which has no spin, with every mass set to 40 u. Each random packing was held at 3200 K for 4 ps, cooled to 960 K at a fixed volume, in 20 ps, and then further at zero pressure. The learned potential PET-MAD relaxed its atoms, and PBEsol then relaxed those and its volume. That is a far faster quench than any real one, and a deposited film may be less dense, differently ordered, partly crystalline or of several phases.", "our tests": "We haven't tested the size of the glass's cell, or the speed of its quench.", "lab check": "This method missed its lab check on glasses. r²SCAN (or PBEsol, for one with moments) was off by a factor of 1.5 on average, where our limit for passing is 1.35, against the measured resistivities of 14 amorphous alloys of transition metals with Si, Al or N. It was too low for 12 of them, and sevenfold too low for the richest in Si. It also put two of Ti with Si in the wrong order, among three pairs that differ only in composition. All were of two elements, only one had N, and none had Cu, Ru, Rh, Ir, B, C, O or two transition metals.", "results": {"r²SCAN": {"the residual resistivity, in µΩ·cm": 246, "the same from each cell alone, µΩ·cm": [243, 242, 252], "the same from η of 0.2 to 0.6 eV, µΩ·cm": 241, "states at the Fermi level, per eV and atom": 0.53}, "PBEsol": {"the residual resistivity, in µΩ·cm": 233, "the same from each cell alone, µΩ·cm": [233, 229, 237], "the same from η of 0.2 to 0.6 eV, µΩ·cm": 229, "states at the Fermi level, per eV and atom": 0.58}, "LDA": {"the residual resistivity, in µΩ·cm": 232, "the same from each cell alone, µΩ·cm": [232, 227, 235], "the same from η of 0.2 to 0.6 eV, µΩ·cm": 228, "states at the Fermi level, per eV and atom": 0.59}}, "the methods' range, as % of their mean": 6, "each element's rough share of the states at the Fermi level within the atoms' spheres, in r²SCAN, %": {"Ti": 91, "Si": 5, "O": 4}, "the relaxed cells, in PBEsol": {"density, g/cm³": 4.24, "shortest and typical distance from an atom of the first element to the nearest of the second, Å": {"O–O": [2.29, 2.55], "O–Si": [2.37, 3.07], "O–Ti": [1.83, 1.94], "Si–Si": [2.3, 2.42], "Si–Ti": [2.43, 2.54], "Ti–Ti": [2.49, 2.87]}}, "the first cell": {"vectors, Å": [[12.286, 0.0, 0.0], [0.0, 12.286, 0.0], [0.0, 0.0, 12.286]], "atoms, Å": [["O", 10.1, 10.33, 0.84], ["O", 3.35, 2.44, 5.98], ["O", 2.81, 1.37, 8.39], ["O", 4.91, 10.8, 4.05], ["O", 4.33, 8.26, 11.29], ["O", 1.18, 3.28, 3.69], ["O", 6.64, 2.82, 8.45], ["O", 7.65, 5.97, 1.07], ["O", 8.43, 11.09, 11.76], ["O", 8.01, 7.96, 6.58], ["O", 7.49, 5.36, 6.27], ["O", 5.93, 2.87, 5.72], ["O", 5.8, 5.27, 4.35], ["O", 6.8, 8.98, 0.2], ["O", 7.07, 10.64, 5.95], ["O", 3.16, 0.33, 4.66], ["O", 7.36, 7.41, 4.12], ["O", 10.4, 8.23, 5.18], ["O", 4.24, 1.8, 2.91], ["O", 4.61, 0.72, 10.09], ["O", 12.1, 9.64, 2.04], ["O", 11.24, 2.29, 3.59], ["O", 4.27, 4.12, 7.55], ["O", 4.99, 0.28, 6.88], ["O", 5.33, 7.33, 2.47], ["O", 12.2, 12.27, 2.86], ["O", 11.83, 9.22, 7.22], ["O", 8.73, 8.21, 1.75], ["O", 5.53, 8.75, 5.52], ["O", 5.23, 10.64, 10.51], ["O", 11.13, 4.54, 6.31], ["O", 11.95, 10.92, 4.99], ["O", 5.21, 10.01, 7.8], ["O", 11.57, 5.5, 10.8], ["O", 3.55, 4.07, 3.97], ["Si", 3.51, 9.98, 1.42], ["Si", 0.69, 2.96, 9.96], ["Si", 10.88, 1.57, 9.66], ["Si", 0.94, 5.28, 7.11], ["Si", 9.45, 5.17, 3.71], ["Si", 11.81, 3.32, 0.69], ["Si", 12.28, 8.16, 11.56], ["Si", 1.68, 5.83, 2.16], ["Si", 3.98, 5.16, 0.72], ["Si", 8.2, 2.98, 11.44], ["Si", 2.42, 10.15, 5.94], ["Si", 8.33, 8.43, 9.65], ["Si", 11.3, 6.69, 2.74], ["Si", 8.22, 0.37, 2.1], ["Si", 2.36, 8.05, 8.89], ["Si", 6.64, 1.16, 0.36], ["Si", 9.72, 4.86, 8.7], ["Si", 2.27, 9.75, 3.54], ["Si", 6.0, 11.42, 1.54], ["Si", 9.2, 10.53, 8.65], ["Si", 11.28, 11.51, 9.73], ["Si", 4.5, 3.73, 11.12], ["Si", 9.18, 2.04, 6.07], ["Si", 0.52, 1.3, 6.36], ["Si", 3.27, 6.92, 5.24], ["Si", 5.5, 6.99, 8.28], ["Si", 9.38, 10.78, 3.73], ["Si", 9.92, 1.95, 0.59], ["Si", 2.4, 1.2, 0.57], ["Si", 7.1, 3.12, 1.93], ["Si", 1.1, 7.33, 4.08], ["Si", 6.58, 6.63, 10.3], ["Si", 7.6, 0.02, 8.82], ["Si", 8.47, 5.22, 10.6], ["Si", 10.73, 0.63, 7.44], ["Si", 7.88, 1.0, 4.37], ["Si", 0.19, 10.54, 11.64], ["Si", 1.99, 6.58, 12.16], ["Si", 2.31, 10.51, 8.7], ["Si", 2.71, 4.36, 9.72], ["Si", 2.06, 11.77, 11.01], ["Si", 11.32, 6.6, 8.02], ["Ti", 12.25, 1.01, 11.71], ["Ti", 2.84, 2.21, 4.14], ["Ti", 6.5, 4.84, 12.18], ["Ti", 1.31, 11.94, 4.34], ["Ti", 6.57, 1.51, 6.93], ["Ti", 4.46, 11.99, 11.9], ["Ti", 1.07, 7.86, 6.67], ["Ti", 6.89, 11.05, 3.93], ["Ti", 0.87, 6.17, 9.86], ["Ti", 7.24, 3.75, 4.59], ["Ti", 7.03, 6.0, 2.89], ["Ti", 9.37, 2.56, 3.08], ["Ti", 9.2, 4.59, 1.06], ["Ti", 4.56, 2.53, 1.14], ["Ti", 2.47, 9.09, 11.43], ["Ti", 7.08, 9.35, 7.54], ["Ti", 5.65, 4.48, 8.94], ["Ti", 7.99, 6.47, 7.92], ["Ti", 8.15, 7.51, 12.15], ["Ti", 2.27, 3.12, 7.48], ["Ti", 10.64, 8.5, 1.22], ["Ti", 11.27, 6.33, 5.26], ["Ti", 11.52, 3.25, 7.88], ["Ti", 3.01, 1.82, 10.32], ["Ti", 5.07, 10.77, 5.95], ["Ti", 1.25, 11.25, 1.59], ["Ti", 8.63, 11.73, 6.39], ["Ti", 9.19, 4.49, 6.24], ["Ti", 8.19, 10.07, 1.27], ["Ti", 0.61, 1.76, 2.41], ["Ti", 7.12, 10.45, 10.59], ["Ti", 4.58, 9.05, 9.52], ["Ti", 4.57, 4.18, 5.61], ["Ti", 6.27, 6.87, 5.69], ["Ti", 10.91, 0.41, 4.61], ["Ti", 11.94, 5.85, 0.41], ["Ti", 1.85, 4.95, 4.67], ["Ti", 10.0, 9.92, 11.14], ["Ti", 4.58, 8.73, 3.74], ["Ti", 0.94, 0.64, 8.81], ["Ti", 9.93, 8.46, 7.11], ["Ti", 11.89, 4.3, 2.91], ["Ti", 10.66, 11.97, 1.64], ["Ti", 1.91, 3.81, 12.17], ["Ti", 10.69, 3.77, 10.82], ["Ti", 3.34, 5.91, 7.64], ["Ti", 6.16, 1.91, 10.24], ["Ti", 0.17, 11.03, 6.89], ["Ti", 4.0, 6.38, 10.61], ["Ti", 10.36, 6.98, 10.34], ["Ti", 8.69, 2.44, 8.7], ["Ti", 4.17, 5.83, 3.2], ["Ti", 5.12, 8.23, 0.74], ["Ti", 4.03, 8.56, 6.91], ["Ti", 11.95, 3.26, 5.17], ["Ti", 8.94, 0.52, 10.96], ["Ti", 1.27, 8.36, 1.64], ["Ti", 5.16, 11.73, 8.77], ["Ti", 12.24, 9.06, 9.16], ["Ti", 2.95, 0.39, 6.69], ["Ti", 11.82, 9.26, 3.95], ["Ti", 3.9, 12.14, 2.87], ["Ti", 9.12, 8.04, 3.71]]}, "run_times": ["melting and quenching, on the learned potential PET-MAD-XS, 3 runs (140 atoms): 1,291 to 1,312 s each on 4 vCPUs (AMD EPYC).", "relaxations with the learned potential PET-MAD, and not DFT, 3 runs (140 atoms): 41 to 56 s each on 4 vCPUs (AMD EPYC).", "PBEsol relaxation, in VASP, 8 runs (140 atoms): 384 to 3,811 s each on 32 vCPUs (AMD EPYC).", "r²SCAN single point with optical matrix elements, in VASP, 3 runs (140 atoms): 1,120 to 1,778 s each on 32 vCPUs (AMD EPYC, Intel Xeon).", "PBEsol single point with optical matrix elements, in VASP, 3 runs (140 atoms): 690 to 938 s each on 32 vCPUs (AMD EPYC).", "LDA single point with optical matrix elements, in VASP, 3 runs (140 atoms): 886 to 2,519 s each on 32 vCPUs (AMD EPYC, Intel Xeon)."]}